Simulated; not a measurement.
{"formula": "LaAcS4", "space_group": "Cm", "property": "refractive index and optical absorption", "method": {"name": "r²SCAN+rVV10 by independent particles, moved to HSE06's gap, without excitons, local fields, phonons or spin–orbit coupling", "program": "dft", "known_error": "In our tests on 54 crystals with direct gaps over 1.2 eV, it missed the refractive index measured below the gap by 3% on average, while Abbe numbers were about a quarter too high, and absorption near the edge was often only half the measured."}, "notes": ["Local fields, which are strong in a molecule or a molecular ion, would lower the index most along its bonds, and can halve the birefringence. r²SCAN+rVV10 misplaces the f levels of La, so the transitions from or to them are unreliable.", "The onsets share the error of HSE06's gap. In our tests on 150 semiconductors to which it gave 1 to 4 eV, HSE06 missed the measured gap by 0.3 eV on average, and was up to about 1 eV too narrow in ionic ones.", "Coordinates of k are in the reciprocal axes of the conventional cell.", "The remaining notes are on the crystal's structure and ground state.", "The gap in r²SCAN+rVV10 is typically 20 to 30% too narrow, by our tests."], "structure": {"cell": {"a": 8.2, "b": 5.154, "c": 7.725, "beta": 98.34}, "sites": [["La", "2a", 0, 0, 0], ["Ac", "2a", 0.4025, 0, 0.4684], ["S", "2a", 0.0427, 0, 0.3747], ["S", "2a", 0.3549, 0, 0.0752], ["S", "2a", 0.6122, 0, 0.831], ["S", "2a", 0.7866, 0, 0.6528]], "relaxed_in": "r²SCAN+rVV10", "starting_structure": "a calculated one from the Alexandria database"}, "values": {"refractive_index_at_long_wavelengths": 2.43, "electronic_permittivity": 5.93, "refractive_index_at_589_nm": 2.57, "refractive_index_at_589_nm_by_polarisation": {"along b": 2.42, "at 48° from c": 2.43, "at 39° from a": 2.84}, "birefringence_at_long_wavelengths": 0.329, "birefringence_at_589_nm": 0.418, "abbe_number": 14, "onset_of_direct_absorption_at_1_per_μm_eV": 3.57, "onset_above_band_gap_eV": 0.61, "onset_of_direct_absorption_at_10_per_μm_eV": 3.64, "direct_absorption_at_589_nm_per_μm": 0, "efficiency_of_an_ideal_solar_cell_0.5_μm_thick_by_direct_absorption_percent": 0.8}, "ground_state": {"method": "r²SCAN+rVV10", "program": "dft", "energy_above_hull_meV_per_atom": 71, "magnetic_order": "none"}, "notes_on_the_results": {"notes": ["Every transition is moved up by 0.69 eV, which makes the least direct gap 3.54 eV, as in HSE06. The band gap in HSE06 is 2.96 eV, and without phonons nothing is absorbed between the two.", "The transition across r²SCAN+rVV10's least direct gap, at a point near k = (0.33, 0.47, −0.33), is weak: its Kane energy 2|p|²/m is 0.28 eV, as a mean over polarisations. The first transition at that point whose mean Kane energy is 1 eV or more lies 0.75 eV higher. But absorption is strong just above that gap, so the transition across the least direct gap doesn't describe the edge.", "The polarisations' onsets lie close together: their spread, from where one reaches 1 per μm to where all do, is 0.08 eV.", "Up to 11 eV, the mean ε₂, smoothed by 0.1 eV, has peaks of 8.0 at 4.6 eV, 8.1 at 5.9 eV, 7.7 at 6.9 eV and 7.6 at 8.2 eV.", "Sunlight (AM1.5G) offers 2.1 mA/cm² above the band gap of 2.96 eV, of which a film 500 nm thick on a mirror, with no reflection at its front, absorbs 0.3 by direct transitions. With only the radiative loss of a perfect absorber with that gap, a film's efficiency would be 0.8%. With so indirect a gap a real film also absorbs with a phonon's help, as silicon does, and could be far more efficient."]}, "run_times": {"this_property": ["HSE06 single point with band energies (6 atoms, 64 k-points, bands at 5 k-points): 56 s on 16 vCPUs (Intel Xeon).", "r²SCAN+rVV10 single point with independent-particle optics, 2 runs (6 atoms, 108 k-points): 51 s (1 k-point for the optics, 38 empty bands) and 9.1 min (54 empty bands, k·p interpolation between the k-points) on 4 vCPUs (Intel Xeon).", "Together these used 55 vCPU-minutes."]}}